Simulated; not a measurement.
{"formula": "Rb5LiNiSi2O8", "space_group": "C2/c", "property": "band gap", "method": {"name": "HSE06, without phonons or spin–orbit coupling, but for the values that name the coupling", "program": "dft", "known_error": "In our tests on eight compounds of Cr, Fe, Co or Ni without moments, HSE06's gap was always wider than the measured one, by 0.5 to 2.3 eV, about as much as it lay above plain r²SCAN's."}, "notes": ["If this gap lies between the filled and the empty d levels of Ni, HSE06 may overstate it, since in pyrite it sets such levels over 1 eV farther apart than GW does (Zhang and Jiang, 2021, Front. Chem. 9, 747972).", "Coordinates of k are in the reciprocal axes of the conventional cell."], "values": {"band_gap_eV": 4.52, "gap_type": "direct", "valence_top_at": "Γ", "conduction_bottom_at": "Γ", "least_direct_gap_eV": 4.52, "band_gap_with_spin_orbit_eV": 4.5}, "structure": {"cell": {"a": 8.6, "b": 10.26, "c": 13.777, "beta": 101.47}, "sites": [["Rb", "4e", 0, 0.1323, 0.25], ["Rb", "8f", 0.1065, 0.352, 0.5723], ["Rb", "8f", 0.2251, 0.1839, 0.85], ["Li", "4e", 0, 0.4583, 0.25], ["Ni", "4a", 0, 0, 0], ["Si", "8f", 0.2484, 0.4692, 0.3694], ["O", "8f", 0.0694, 0.0898, 0.6211], ["O", "8f", 0.1115, 0.3598, 0.3671], ["O", "8f", 0.1953, 0.4438, 0.77], ["O", "8f", 0.216, 0.0562, 0.0269]], "relaxed_in": "r²SCAN+U (U = 2.4 eV on Ni)", "starting_structure": "a measured one from the Crystallography Open Database"}, "ground_state": {"method": "r²SCAN+U", "program": "dft", "energy_above_hull_meV_per_atom": 19, "band_gap_eV": 2.93, "magnetic_order": "none"}, "notes_on_the_results": {"notes": ["The valence bands are as high at the zone-boundary point k = (0, 1, 0), to within 0.01 eV.", "The gap with spin–orbit coupling is HSE06's, less the 0.02 eV that the coupling takes from the gap in r²SCAN on this structure."]}, "run_times": {"this_property": ["HSE06 single point with band energies (34 atoms, 18 k-points, bands at 5 k-points): 40 s on 32 vCPUs (Intel Xeon).", "r²SCAN single point (34 atoms, 18 k-points): 30 s on 4 vCPUs (Intel Xeon).", "r²SCAN single point (34 atoms, 72 k-points): 9 s on 16 vCPUs (AMD EPYC).", "r²SCAN single point with band energies, 2 runs (34 atoms, 18 k-points): 6 s (bands at 19 k-points) and 17 s (bands at 53 k-points) on 16 vCPUs (AMD EPYC).", "r²SCAN+SOC single point with band energies (34 atoms, 18 k-points, with a search for the band edges over many further k-points): 19 s on 16 vCPUs (AMD EPYC).", "Together these used 37 vCPU-minutes.", "Of these, the runs added for a hybrid functional (methods run: HSE06) used 21 vCPU-minutes.", "Of these, the runs added for a study of the band edges with spin–orbit coupling (methods run: r²SCAN, r²SCAN+SOC) used 16 vCPU-minutes.", "A calculation may also rest on runs that weren't added for it."]}}